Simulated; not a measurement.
{"fragment": "I", "formula": "I", "covered_by": "(CH3)3CN*, 4 in the cell, or 2.4 a nm²", "face": "tetragonal MoSi₂(112)", "about": "Part of a network of reactions for the thermal atomic layer deposition of MoSi2 on itself. The slab was cut from the crystal at rev-vdW-DF2's lattice (a = 3.215, c = 7.867 Å), and is 8.3 Å thick, with its lowest 57% of atoms held and Si outermost. In rev-vdW-DF2 it had the lowest surface energy of 19 endings of 9 low-index faces that aren't polar, each in its smallest cell, at chemical potentials midway between those of the film's equilibria with its two neighbouring solids. In rev-vdW-DF2's tests of this slab with Cl, CO and an adatom, a finer k-mesh than the energies' moved an energy of adsorption by up to 0.02 eV (1.8%), a wider cell (where the site was the same) by 0.03 eV (2.3%), and more held layers by 0.09 eV (7.4%), where the percentages are of those energies' mean size. Its outer atoms shift off their symmetric places, in patterns that lie within 0.02 eV a cell of one another. The film is taken to be this form of the crystal, though it may grow in another, or be amorphous.", "method": "Plane-wave PAW DFT in our DFT code. rev-vdW-DF2 made the structures and vibrations, from starts that learned potentials proposed, and r²SCAN+rVV10, optB88-vdW and RPBE are single points on those structures. optB88-vdW is close kin to rev-vdW-DF2, so their agreement shows little. RPBE has no dispersion, so it binds large fragments too weakly, to the slab and to each other. A star marks what is adsorbed. Energies are electronic, with no zero-point energy unless they say so. PET-MAD ran with D3 dispersion. The slab is Mo32Si80, with its lowest 64 atoms held, in a cell of 1.65 nm² by 25 Å, with a dipole correction. Its k-mesh is 2×2 shifted for structures and 2×2 shifted for energies, which are extrapolated from a Gaussian smearing of 0.2 eV. Each energy had a search for lower electronic states. rev-vdW-DF2's also tested for a magnet, and the other methods have spin only where it found one. In a bond or a structure the slab's atoms are marked (s) and the layer's (l), and z is from the slab's highest atom under the layer alone. Atoms count as bonded within 1.22 times the sum of their covalent radii plus 0.1 Å, and hollows of different stacking aren't told apart. Wavenumbers are with the slab held still, so by the reduced mass the stretch of a bond to one of its atoms is too low, by up to about half where that atom is much the lighter. The layer is held still too, so the stretch of a heavy atom's bond to one of its light atoms can be several times too low. The layer's copies are spectators, and whatever the equation names is added to them. Every structure has that same count, which stay whole on the slab but are arranged anew, and its energy is taken against the layer alone, as its own search arranged it, which needn't be the lowest way. What is added can squeeze the spectators into the rest of a small cell, which can cost more than on a wide face at this coverage. Only a metal atom that is added, bare or in a complex, may bond to spectators, and not if one of its ligands is their like. Any other bond to one counts as another species, and so as another step. Whether such a layer would form, or last at a process's temperature, isn't tested here.", "the_layer_alone_in_rev-vdW-DF2": {"copies_by_their_bonds": {"N to 1 Mo and 2 Si": 4}}, "known_errors": ["Against 9 binding energies of H, O and small molecules on Ru, Rh and Ir, derived from measurements, the mean absolute error was 0.33 eV (29% of the mean size) in rev-vdW-DF2, 0.49 (43%) in r²SCAN+rVV10, 0.33 (29%) in optB88-vdW and 0.29 (25%) in RPBE. In rev-vdW-DF2, all of them were too strong. RPBE's error is mostly that of NH₃ and two alkanes, which it binds too weakly or not at all. In rev-vdW-DF2, 7 differences between them of over 0.2 eV (0.61 on average) were 25% off, and 100% had the right sign. So rev-vdW-DF2 missed our pass mark (0.2 eV and 25%, with differences under 50% off and 85% right in sign). Trends between faces are barely tested. No measured case had a halogen, a precursor or a large ligand, or was on Mo or a compound.", "That check is of clean faces. Among spectators only two values were checked, water's binding among O on Ru and CO's barrier to burning among O on Rh (with 0.44 of a layer, against the measured 0.5), and the mean absolute error was 0.18 eV (20% of the mean size) in rev-vdW-DF2, 0.33 (37%) in r²SCAN+rVV10, 0.18 (21%) in optB88-vdW and 0.27 (30%) in RPBE. These are too few for a pass.", "A lower arrangement may exist. A fragment that is no step's reactant has seldom had such a start.", "Of 161 random states and tops on covered faces, a search twice as long from another seed found one lower by over 0.1 eV for 29 (18%), by 1.12 eV at most, and only a higher one for 25. It found one for 1 of the 2 that had none.", "In 14 random cases with no spin in the narrower cells, VASP's r²SCAN+rVV10 gave the saddles' heights over their two ends within 0.008 eV of this program's on average (1.0% of their mean size), and 0.04 eV at worst."], "search": "The learned potential PET-MAD relaxed 64 starts, and then 32 changes to the lowest. Another learned potential relaxed the lowest again. DFT relaxed 2 of the proposed structures.", "reaction": "I(g) → I*", "its_energy_eV": {"covered": {"rev-vdW-DF2": -2.52, "r²SCAN+rVV10": -2.6, "optB88-vdW": -2.57, "RPBE": -1.73, "range": "0.87 eV, 37% of their mean size (0.08 eV without RPBE)", "signs": "agree"}, "clean": {"rev-vdW-DF2": -2.72, "r²SCAN+rVV10": -2.79, "optB88-vdW": -2.73, "RPBE": -2.32}}, "rise_from_the_clean_face_eV": {"rev-vdW-DF2": 0.19, "r²SCAN+rVV10": 0.19, "optB88-vdW": 0.16, "RPBE": 0.6, "range": "0.44 eV, 154% of their mean size (0.03 eV without RPBE)", "signs": "agree"}, "in_rev-vdW-DF2": {"bonded": "I to 1 Si", "bonded_on_the_clean_face": "I to 1 Si", "bonds_to_the_slab_Å": {"I1–Si(s)": [2.67]}, "bader_charge_e": -0.44, "work_function_eV": {"the_layer_alone": 3.35, "with_it": 3.64}, "to_the_nearest_spectators_Å": ["I1–H(l) 2.88", "I1–H(l) 2.88", "I1–H(l) 3.09"], "structure_Å": "I1 0.00 0.00 2.67; Si(s) -0.22 -0.78 0.12; H(l) 1.20 -2.59 2.32; H(l) -2.72 -0.39 1.81; H(l) -2.14 2.23 2.53"}, "notes": ["Some of the clean face's values are from a cell of another width."], "run_times": ["a search for a fragment's layers with the learned potential PET-MAD (224 atoms): 6,146 s on 16 vCPUs (AMD EPYC).", "anneals by molecular dynamics, and relaxations with a learned potential, and not DFT (168 atoms): 145 s on one shared H100.", "relaxations with a learned potential, and not DFT, 2 runs (168 to 169 atoms): 1 to 2 s each on one shared H100.", "rev-vdW-DF2 relaxation of a slab in our DFT code, 4 runs (168 to 169 atoms): 158 to 317 s each on 16 vCPUs (AMD EPYC, Intel Xeon).", "rev-vdW-DF2 single point on a slab in our DFT code, with a search for lower electronic states, 4 runs (168 to 169 atoms): 89 to 353 s each on 16 vCPUs (AMD EPYC, Intel Xeon).", "a search for a fragment's poses with the learned potential PET-MAD (113 atoms): 78 s on 16 vCPUs (Intel Xeon).", "a search for a fragment's poses among spectators with the learned potential PET-MAD (169 atoms): 851 s on 16 vCPUs (Intel Xeon).", "r²SCAN+rVV10 single point on a slab in our DFT code, with a search for lower electronic states, 2 runs (168 to 169 atoms): 99 to 139 s each on 16 vCPUs (AMD EPYC).", "optB88-vdW single point on a slab in our DFT code, with a search for lower electronic states, 2 runs (168 to 169 atoms): 41 to 61 s each on 16 vCPUs (AMD EPYC, Intel Xeon).", "RPBE single point on a slab in our DFT code, with a search for lower electronic states, 2 runs (168 to 169 atoms): 29 to 65 s each on 16 vCPUs (AMD EPYC, Intel Xeon).", "rev-vdW-DF2 force constants of an adsorbate by finite differences in our DFT code (169 atoms): 107 s on 16 vCPUs (AMD EPYC)."]}